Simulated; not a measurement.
{"formula": "Cs3Re2SF10", "space_group": "I4/mmm", "property": "magnetic moments under pressure", "method": {"name": "r²SCAN, from cells of slightly less and more volume with the shape and atoms relaxed, at 0 K", "program": "dft", "known_error": "In our tests of r²SCAN on three strongly magnetic metals, the net moment's fall with pressure was within 12% of the measured one in two of them, but three times too small in YFe₂, and in 29 crystals whose d ln m/d ln V was 1 or more, another meta-GGA found no magnetic order in half, and typically differed by a factor of two in the rest."}, "notes": ["The values leave out spin–orbit coupling.", "The remaining notes are on the crystal's structure and ground state.", "Without a U, r²SCAN can turn an insulating oxide or halide with moments into a metal.", "The magnetic orders were compared without spin–orbit coupling, which is strong on Re, and can change which is lowest.", "r²SCAN can give a metal moments that are too large, or that the real one lacks, and can choose the wrong order."], "caution": "The crystal's structure or ground state is in some doubt; see the notes after the results.", "structure": {"cell": {"a": 6.058, "c": 18.792}, "sites": [["Cs", "2a", 0, 0, 0], ["Cs", "4d", 0, 0.5, 0.25], ["Re", "4e", 0, 0, 0.3864], ["S", "2b", 0, 0, 0.5], ["F", "4e", 0, 0, 0.2799], ["F", "16m", 0.225, 0.225, 0.3756]], "relaxed_in": "r²SCAN", "starting_structure": "a calculated one, made by putting other elements into a structure from the Materials Project or the Crystallography Open Database and relaxing it with the learned potential PET-OMat"}, "values": {"log_moment_slope_with_log_volume": 0.54, "hydrostatic_bulk_modulus_GPa": 15.9}, "ground_state": {"method": "r²SCAN", "program": "dft", "energy_above_hull_meV_per_atom": 62, "magnetic_order": "antiferromagnetic"}, "notes_on_the_results": {"notes": ["With 2% less and more volume (steps of 0.02 in ln V), and the shape and atoms relaxed, in the same magnetic order, the pressure changes by +0.34 and −0.30 GPa, which is a bulk modulus of 15.9 GPa. Each 1% of volume changes a by 0.50% and c by 0.00%.", "The integral of the spin density's size, which is 0.19 μB per atom, changes by −1.10% when squeezed and by +1.05% when stretched, so d ln m/d ln V is 0.54.", "The remaining notes are on the crystal's structure and ground state.", "The Re ions lie on a symmetry axis and, by a rough count from the net moment, may have their d level partly filled. Uniform strains that split it led to no clearly lower state, but no run started from a Jahn–Teller distortion that alternates from ion to ion. So r²SCAN could have missed a gap that needs such a distortion, or an order of the orbitals or charges.", "The ground state's Fermi level lies less than 0.1 eV above a gap of about 0.3 eV, with 2 electrons between them for every 32 atoms, and less than 0.1 eV below a gap of about 1.3 eV, with 2 holes between them for every 32 atoms."]}, "run_times": {"this_property": ["r²SCAN relaxation in a fixed cell, 5 runs (32 atoms, 128 k-points, spin-polarised): from 58 s (1 step) to 3.3 min (5 steps) on 16 vCPUs (Intel Xeon), summing to 8.3 min."]}}